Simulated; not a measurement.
{"formula": "Ca2YWO6", "space_group": "C2/m", "property": "altermagnetism and spin splitting", "method": {"name": "r²SCAN+U (U = 3 eV on W)", "program": "dft", "known_error": "Its classing of a given order agreed with a second analysis for all 137 antiferromagnets in our tests, so it is as sure as the calculated order and structure."}, "notes": ["In the calculated order, spins are opposed in half of the W–W pairs at 5.67 Å and in all at 5.70 Å. The real crystal's pattern can be another.", "The values leave out spin–orbit coupling.", "The remaining notes are on the crystal's structure and ground state.", "The gap in r²SCAN+U may be too narrow, but a U on Mo or W can also open a gap in a crystal that is really a metal.", "The magnetic orders were compared without spin–orbit coupling, which is strong on W, and can change which is lowest.", "r²SCAN+U can choose the wrong magnetic order, or give one to a crystal that really has none.", "A U can give moments to a compound with one d electron that really has none, as it does the metal SrVO₃, and VO₂, whose ions really pair."], "caution": "The crystal's structure or ground state is in some doubt; see the notes after the results.", "values": {"is_altermagnet": false, "largest_spin_moment_within_a_sphere_μB": 0.43}, "structure": {"cell": {"a": 9.744, "b": 5.799, "c": 5.704, "beta": 124.89}, "sites": [["Ca", "4i", 0.2479, 0, 0.7145], ["Y", "2a", 0, 0, 0], ["W", "2d", 0, 0.5, 0.5], ["O", "4i", 0.2755, 0, 0.1556], ["O", "8j", 0.0689, 0.2596, 0.3327]], "relaxed_in": "r²SCAN+U (U = 3 eV on W)", "starting_structure": "a calculated one from the Alexandria database"}, "ground_state": {"method": "r²SCAN+U", "program": "dft", "energy_above_hull_meV_per_atom": 83, "magnetic_order": "antiferromagnetic"}, "notes_on_the_results": {"notes": ["It isn't an altermagnet, since a translation takes one spin's atoms to the other's, which makes the two spins' bands the same at every k-point. None of the orders that were searched is one.", "The remaining notes are on the crystal's structure and ground state.", "The lowest calculated mixture of competing phases rests on the fitted energy of W, with which that metal's compounds are usually off by 0.1 eV for each of its atoms, and seldom by over 0.3. Alloys and other metal-rich compounds of W are left out in r²SCAN+U, and one of them might lower the mixture."]}}